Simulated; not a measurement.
{"formula": "Sr6GaN5", "space_group": "P6_3/mcm", "property": "Raman spectrum", "method": {"name": "harmonic modes at Γ, from force constants, Born charges and Raman tensors by perturbation theory in r²SCAN, with Placzek's formula for a powder's areas at 532 nm and 300 K, off resonance", "program": "The DFT code, with our own scripts for the modes, their symmetries and their areas", "known_error": "In our tests on 40 insulators, half of 110 measured Raman lines were met within 1.4%, and nine in ten within 7%."}, "notes": ["Strongest means of largest area. Widths aren't calculated, and a narrow line may stand taller.", "Only a few kinds of bond are examined in naming a mode's motion, so it may also stretch others."], "caution": "Some of these results are doubtful; see the notes after them.", "values": {"lines_allowed_by_symmetry": 15, "strongest_line_cm-1": null, "strongest_line_percent_of_area": null, "strongest_line_efficiency_1e-9_per_cm_per_sr": null, "total_efficiency_1e-9_per_cm_per_sr": null, "lines": [{"frequency_cm-1": 61, "symmetry": "E2g", "area_percent_of_strongest": null, "kinetic_energy_and_motion": "Sr 76%, Ga 16%"}, {"frequency_cm-1": 75, "symmetry": "E1g", "area_percent_of_strongest": null, "kinetic_energy_and_motion": "Sr 97%"}, {"frequency_cm-1": 113, "symmetry": "E1g", "area_percent_of_strongest": null, "kinetic_energy_and_motion": "Sr 98%"}, {"frequency_cm-1": 117, "symmetry": "A1g", "area_percent_of_strongest": null, "kinetic_energy_and_motion": "Sr 100%"}, {"frequency_cm-1": 127, "symmetry": "E2g", "area_percent_of_strongest": null, "kinetic_energy_and_motion": "Sr 78%, Ga 16%"}, {"frequency_cm-1": 150, "symmetry": "E1g", "area_percent_of_strongest": null, "kinetic_energy_and_motion": "Sr 92%"}, {"frequency_cm-1": 162, "symmetry": "E2g", "area_percent_of_strongest": null, "kinetic_energy_and_motion": "Sr 83%"}, {"frequency_cm-1": 192, "symmetry": "E2g", "area_percent_of_strongest": null, "kinetic_energy_and_motion": "Sr 59%, N 25%, Ga 16%"}, {"frequency_cm-1": 212, "symmetry": "A1g", "area_percent_of_strongest": null, "kinetic_energy_and_motion": "Sr 100%"}, {"frequency_cm-1": 218, "symmetry": "E1g", "area_percent_of_strongest": null, "kinetic_energy_and_motion": "N 87%; turns GaN₃ groups"}, {"frequency_cm-1": 297, "symmetry": "E2g", "area_percent_of_strongest": null, "kinetic_energy_and_motion": "N 75%, Ga 22%; bends GaN₃ groups"}, {"frequency_cm-1": 378, "symmetry": "E1g", "area_percent_of_strongest": null, "kinetic_energy_and_motion": "N 100%"}, {"frequency_cm-1": 386, "symmetry": "E2g", "area_percent_of_strongest": null, "kinetic_energy_and_motion": "N 94%"}, {"frequency_cm-1": 594, "symmetry": "E2g", "area_percent_of_strongest": null, "kinetic_energy_and_motion": "N 86%; stretches Ga–N antisymmetrically"}, {"frequency_cm-1": 646, "symmetry": "A1g", "area_percent_of_strongest": null, "kinetic_energy_and_motion": "N 100%; stretches Ga–N symmetrically"}], "optical_modes_by_where_symmetry_allows_them": {"Raman": "3A1g + 5E1g + 7E2g", "infrared": "4A2u + 6E1u", "neither Raman nor infrared": "A1u + 3A2g + 2B1g + 4B1u + 4B2g + 2B2u + 5E2u"}, "mean_electronic_permittivity": 5.38}, "structure": {"cell": {"a": 6.671, "c": 12.989}, "sites": [["Sr", "12k", 0.4077, 0, 0.1241], ["Ga", "2a", 0, 0, 0.25], ["N", "4d", "1/3", "2/3", 0], ["N", "6g", 0.7161, 0, 0.25]], "relaxed_in": "r²SCAN", "starting_structure": "a measured one from the Crystallography Open Database"}, "ground_state": {"method": "r²SCAN", "program": "dft", "energy_above_hull_meV_per_atom": 0, "magnetic_order": "none"}, "notes_on_the_results": {"notes": ["In r²SCAN the least direct gap is only 0.53 eV, under our limit of 0.7 eV, below which a response of third order depends strongly on the gap, and may not be converged. So the lines' areas are unsettled, and nothing that rests on them counts as a value.", "By the unsettled areas, the line of largest area, at 117 cm⁻¹ and of symmetry A1g, has an efficiency of 2277 × 10⁻⁹ per cm and steradian, and 55% of the area of all the lines. Together, they have 4143 × 10⁻⁹ per cm and steradian.", "In the vibration at 117 cm⁻¹, with the largest move of an atom taken as 0.1 Å, the first-order changes of length include −0.05 to +0.08 Å for Sr–N (2.59 to 2.92 Å long, and changing most at 2.63).", "For the three strongest lines by the unsettled areas, the sites with at least 15% of the kinetic energy are: Sr (100%) in the A1g line at 117 cm⁻¹; Sr (97%) in the E1g line at 75 cm⁻¹; N2 (85%) in the E1g line at 218 cm⁻¹. An element's sites are numbered in the structure's order.", "With a least direct gap of only 0.53 eV in r²SCAN, the Raman strengths are rough, and in our test a gap of 1.2 eV gave ZnO the wrong strongest line. They grow fast as a gap narrows, so any error in the gap shows in them, and a laser of 2.33 eV that is near the real gap, or above it, gives other strengths, by resonance.", "A separate calculation of its harmonic spectrum, by frozen waves, found no imaginary mode at its own wavevectors.", "The remaining notes are on the crystal's structure and ground state.", "At its size, the gap in r²SCAN is typically 20 to 40% too narrow, by our tests, and can be under half the real one."]}, "run_times": {"this_property": ["r²SCAN DFPT Γ-point phonons, permittivity and Born charges with their ground state (24 atoms, 108 k-points, further k-points of its own for the field's response): 3.0 min on 16 vCPUs (AMD EPYC).", "r²SCAN DFPT Raman tensors and χ⁽²⁾ with their ground state (24 atoms, 32 k-points, 256-point k-mesh for the density and further k-points of its own for the field's response): 9.9 min on 16 vCPUs (AMD EPYC).", "Together these used 3.5 vCPU-hours."]}}